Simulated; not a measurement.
{"material": "amorphous Ba₀.₈La₀.₂O₁.₁ on 4H-SiC", "family": "amorphous insulators on GaN and silicon carbide", "design": {"channel": "4H-SiC", "host": "Ba", "guest": "La", "share": 0.2, "nitrogen": 0}, "what": "one cell of amorphous Ba₀.₈La₀.₂O₁.₁", "formula": "Ba32La8O44", "method": "Quenched from the melt with the learned potential PET-MAD, which also gave the vibrations, and relaxed with its cell in r²SCAN (our DFT code). The gap with vibrations is from one snapshot, so its difference from the gap at rest is noisy. A gap is at Γ. It passes over one filled level for every 20 anions, and up to as many empty ones that are spread over fewer than ten atoms. Our DFT code is version 0.2.0, and VASP is version 6.6.1, in our patched build r10. PET-MAD gives forces in two ways, as the gradient of its energy and by a quicker direct prediction, which needn't agree with it. This cell was quenched with the gradient, and the glasses in the method's own check against measurements with the direct forces. The optical permittivity is from r²SCAN in VASP.", "check_against_measurements": {"summary": "Barriers for holes were compared with 18 photoemission values from three groups, mostly of simple oxides on GaN. A change of insulator within one group's values was 0.63 eV off, against 1.03 eV for predicting no change, but among the metal oxides alone it was hardly better than predicting no change. Barriers for electrons failed the same check (1.6 eV off, no better than no change), and oxynitrides, the interface's own dipole and the other properties are unchecked.", "properties": {"barrier for holes": {"bar": "missed, with an error in a change of 0.63 eV, where 0.5 was allowed and predicting no change gives 1.03", "least_change_taken_as_resolved": "0.65 eV"}}, "failed": {"barrier for electrons": "an error in a change of 1.63 eV, against a bar of 0.50 and 1.60 for predicting no change"}}, "known_limit": "Against 12 measured cases on GaN and SiC, ten of this method's conduction edges were within about 0.8 eV, as often high as low. MgO's was about 3 eV too low, and that of an oxide of Al and Ti 1.5 eV too high. So a change in the barrier for electrons between insulators was no better than predicting none.", "caveats": ["By our own rule, a cell is partly crystallised if its cations' strongest Bragg peak is over half a perfect crystal's. Glassy ones have 0.15 to 0.4 of it, and some lie between.", "The hybrid's gaps of these glasses can miss those of real films by about 2 eV either way. Silica's is 9.9 eV against a measured 8.9 (Afanas'ev and Stesmans, 2000), and MgO's barriers on GaN are 2.3 eV for holes and 0.1 for electrons, against a measured 1.2 and 2.8 (Supardan and colleagues, 2019)."], "quench_ps": 13.8, "partly_crystallised": false, "density_g_cm3": 5.153, "optical_permittivity_zz": 3.648, "gap_ev": {"r2scan": 2.398, "hse06": 3.245, "dielectric_dependent_pbe0": 4.149, "dielectric_dependent_pbe0_with_vibrations": 3.935}, "cations": {"Ba": {"anions_around": 4.969, "median_bond_angstrom": 2.666}, "La": {"anions_around": 4.875, "median_bond_angstrom": 2.363}}, "largest_force_left_ev_angstrom": 0.216, "structure_from_learned_potential": {"lattice_angstrom": [[12.565, 0.0, 0.0], [0.0, 12.565, 0.0], [0.0, 0.0, 12.565]], "sites_fractional": [["O", 0.5764, 0.9945, 0.1089], ["La", 0.4824, 0.04, 0.9293], ["O", 0.3685, 0.0376, 0.7709], ["Ba", 0.2588, 0.3384, 0.54], ["O", 0.8115, 0.0138, 0.392], ["O", 0.9489, 0.4114, 0.1877], ["Ba", 0.0072, 0.2788, 0.0383], ["Ba", 0.4114, 0.9054, 0.2123], ["La", 0.0601, 0.4447, 0.3267], ["Ba", 0.1871, 0.7114, 0.1608], ["La", 0.9671, 0.8266, 0.9032], ["Ba", 0.1852, 0.0264, 0.0231], ["O", 0.097, 0.9417, 0.8301], ["Ba", 0.6357, 0.1235, 0.504], ["O", 0.5323, 0.0601, 0.3473], ["O", 0.0377, 0.8104, 0.077], ["Ba", 0.2628, 0.8546, 0.7662], ["O", 0.6421, 0.7119, 0.6096], ["O", 0.6055, 0.9392, 0.8529], ["Ba", 0.7648, 0.0649, 0.7793], ["O", 0.5212, 0.4499, 0.8468], ["O", 0.3498, 0.9102, 0.0049], ["La", 0.5117, 0.1707, 0.1896], ["O", 0.6917, 0.2105, 0.1585], ["Ba", 0.2233, 0.7609, 0.4473], ["Ba", 0.3937, 0.5694, 0.7101], ["O", 0.5432, 0.6897, 0.105], ["O", 0.1909, 0.2217, 0.9475], ["La", 0.6793, 0.9578, 0.2789], ["O", 0.7139, 0.4838, 0.0898], ["Ba", 0.1031, 0.1167, 0.7334], ["Ba", 0.6804, 0.824, 0.994], ["O", 0.8312, 0.7, 0.9057], ["Ba", 0.8946, 0.5578, 0.0401], ["O", 0.2685, 0.3993, 0.7284], ["O", 0.717, 0.3063, 0.4658], ["Ba", 0.5246, 0.38, 0.4153], ["La", 0.5166, 0.6908, 0.4625], ["O", 0.8496, 0.2215, 0.9264], ["O", 0.4442, 0.2454, 0.5607], ["O", 0.1961, 0.1353, 0.5448], ["Ba", 0.665, 0.2992, 0.9625], ["Ba", 0.3933, 0.7186, 0.9717], ["O", 0.3177, 0.1016, 0.1916], ["O", 0.5131, 0.7191, 0.8189], ["O", 0.1506, 0.6074, 0.325], ["O", 0.9964, 0.4431, 0.9221], ["Ba", 0.6836, 0.6049, 0.7972], ["O", 0.6394, 0.8068, 0.3722], ["Ba", 0.3633, 0.2536, 0.8276], ["Ba", 0.9146, 0.3474, 0.7634], ["O", 0.8013, 0.8579, 0.1788], ["O", 0.4686, 0.3581, 0.222], ["O", 0.1966, 0.326, 0.313], ["O", 0.6313, 0.5525, 0.3836], ["O", 0.924, 0.1635, 0.6642], ["Ba", 0.7591, 0.3675, 0.2499], ["Ba", 0.3742, 0.0588, 0.5672], ["O", 0.394, 0.8118, 0.5848], ["Ba", 0.9119, 0.195, 0.4769], ["Ba", 0.3456, 0.535, 0.2873], ["Ba", 0.1868, 0.4914, 0.8932], ["O", 0.8448, 0.9466, 0.9266], ["Ba", 0.8193, 0.0785, 0.072], ["Ba", 0.5118, 0.4919, 0.0539], ["O", 0.5975, 0.1828, 0.8104], ["Ba", 0.1762, 0.1089, 0.3254], ["O", 0.2894, 0.536, 0.0817], ["O", 0.9629, 0.3948, 0.4698], ["Ba", 0.7888, 0.4911, 0.5157], ["O", 0.1455, 0.8838, 0.3035], ["Ba", 0.7815, 0.8395, 0.5206], ["O", 0.016, 0.0687, 0.166], ["La", 0.5454, 0.8523, 0.6999], ["O", 0.2509, 0.6658, 0.8226], ["Ba", 0.6915, 0.6633, 0.2252], ["Ba", 0.5852, 0.3349, 0.6917], ["O", 0.405, 0.5321, 0.4958], ["O", 0.4646, 0.2156, 0.0128], ["La", 0.978, 0.9048, 0.2259], ["O", 0.3736, 0.7331, 0.3281], ["O", 0.758, 0.4435, 0.7034], ["Ba", 0.2894, 0.3037, 0.1227], ["O", 0.6746, 0.9622, 0.6176]]}, "structure_after_r2scan": {"lattice_angstrom": [[11.763, -0.527, -0.639], [-0.527, 13.018, 0.61], [-0.639, 0.61, 13.152]], "sites_fractional": [["O", 0.5674, 0.0065, 0.1006], ["La", 0.4362, 0.0198, 0.948], ["O", 0.2767, 0.0871, 0.8246], ["Ba", 0.226, 0.3546, 0.5573], ["O", 0.8138, 0.0176, 0.4285], ["O", 0.9703, 0.4135, 0.186], ["Ba", 0.9671, 0.2815, 0.0472], ["Ba", 0.399, 0.9212, 0.2363], ["La", 0.1057, 0.4438, 0.3127], ["Ba", 0.1952, 0.7383, 0.1306], ["La", 0.9563, 0.8421, 0.8893], ["Ba", 0.1929, 0.0832, 0.0473], ["O", 0.0036, 0.8939, 0.7229], ["Ba", 0.6381, 0.1207, 0.4911], ["O", 0.5509, 0.0484, 0.3297], ["O", 0.0139, 0.8037, 0.0724], ["Ba", 0.2203, 0.8333, 0.7347], ["O", 0.6594, 0.7082, 0.639], ["O", 0.4286, 0.8988, 0.8197], ["Ba", 0.7522, 0.0799, 0.7671], ["O", 0.5277, 0.4317, 0.8286], ["O", 0.3146, 0.9086, 0.045], ["La", 0.5318, 0.1674, 0.1724], ["O", 0.72, 0.2254, 0.121], ["Ba", 0.2464, 0.7304, 0.4293], ["Ba", 0.3879, 0.5607, 0.7184], ["O", 0.5357, 0.6879, 0.1256], ["O", 0.1714, 0.2806, 0.9819], ["La", 0.6985, 0.9378, 0.3118], ["O", 0.7365, 0.5483, 0.1054], ["Ba", 0.0814, 0.0838, 0.7063], ["Ba", 0.6928, 0.7775, 0.9967], ["O", 0.8401, 0.7031, 0.8997], ["Ba", 0.9275, 0.5746, 0.0485], ["O", 0.2208, 0.4204, 0.7342], ["O", 0.7209, 0.3059, 0.426], ["Ba", 0.5081, 0.3728, 0.3962], ["La", 0.562, 0.6615, 0.4826], ["O", 0.8315, 0.2084, 0.8985], ["O", 0.4506, 0.2132, 0.5249], ["O", 0.1515, 0.1636, 0.5407], ["Ba", 0.6459, 0.2825, 0.9293], ["Ba", 0.3891, 0.7375, 0.9638], ["O", 0.3266, 0.1291, 0.2031], ["O", 0.5491, 0.6836, 0.8612], ["O", 0.1899, 0.6063, 0.2888], ["O", 0.9484, 0.4496, 0.9224], ["Ba", 0.7208, 0.5762, 0.7882], ["O", 0.7037, 0.7881, 0.4131], ["Ba", 0.3239, 0.2784, 0.8554], ["Ba", 0.9317, 0.3364, 0.7657], ["O", 0.8011, 0.871, 0.1916], ["O", 0.5166, 0.3592, 0.1971], ["O", 0.2636, 0.3425, 0.3356], ["O", 0.6368, 0.5484, 0.3858], ["O", 0.8999, 0.1743, 0.651], ["Ba", 0.7518, 0.3756, 0.229], ["Ba", 0.4151, 0.0735, 0.6784], ["O", 0.3652, 0.7565, 0.623], ["Ba", 0.9359, 0.1961, 0.4683], ["Ba", 0.407, 0.5804, 0.2416], ["Ba", 0.1604, 0.5001, 0.8995], ["O", 0.8061, 0.9334, 0.9049], ["Ba", 0.7834, 0.0548, 0.0531], ["Ba", 0.5362, 0.5116, 0.0215], ["O", 0.5552, 0.1668, 0.7874], ["Ba", 0.2839, 0.1485, 0.3923], ["O", 0.3168, 0.5363, 0.0599], ["O", 0.0237, 0.4005, 0.4621], ["Ba", 0.8205, 0.4608, 0.4972], ["O", 0.1786, 0.8585, 0.2774], ["Ba", 0.8067, 0.8681, 0.5809], ["O", 0.0018, 0.0622, 0.1247], ["La", 0.5365, 0.8125, 0.7124], ["O", 0.203, 0.6928, 0.8569], ["Ba", 0.7164, 0.6735, 0.246], ["Ba", 0.5661, 0.3484, 0.6625], ["O", 0.4492, 0.4987, 0.5536], ["O", 0.4478, 0.1918, 0.0045], ["La", 0.9981, 0.905, 0.2047], ["O", 0.4257, 0.7355, 0.3556], ["O", 0.768, 0.4292, 0.6749], ["Ba", 0.3013, 0.3342, 0.1402], ["O", 0.6284, 0.9618, 0.6367]]}, "run_times": ["r²SCAN and HSE06 on the channel's crystal in our DFT code (8 atoms): 8 s on 16 vCPUs (Intel Xeon).", "melt and quench of the insulator on the channel with PET-MAD, 10 runs (264 atoms): 775 to 1,111 s each on 16 vCPUs (AMD EPYC).", "r²SCAN relaxation of the stack in our DFT code, 10 runs (360 atoms): 279 to 1,041 s each on 16 vCPUs (Intel Xeon).", "melt, quench and vibrations of the glass with PET-MAD, on its energy's gradient, 6 runs (84 atoms): 1,985 to 2,162 s each on 4 vCPUs (AMD EPYC).", "r²SCAN relaxation of the glass in our DFT code, 6 runs (84 atoms): 263 to 929 s each on 16 vCPUs (AMD EPYC, Intel Xeon).", "levels of the glass in our DFT code, once with HSE06 and twice with dielectric-dependent PBE0, 6 runs (84 atoms): 376 to 564 s each on 16 vCPUs (Intel Xeon)."]}